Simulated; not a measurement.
{"formula": "La2PdGa12", "space_group": "P4/nbm", "property": "Bader charges", "method": {"name": "r²SCAN, with Bader's analysis of the density", "program": "our DFT code", "known_error": "In our tests on over 100 crystals, our DFT code's and VASP's mean charges of an element differed by 0.01 e in the median, and by about 0.3 e at most, in perchlorates, where our DFT code's match a calculation with all the electrons."}, "notes": ["Sites are numbered by element in the order of the structure's list, and are given only where an element's atoms differ by 0.05 e or more.", "A Bader charge is not an oxidation state: in a salt it's usually smaller, and in an alloy it also counts how the atoms share the space.", "Our own script averages the atoms' charges, and gives any maximum of the density on a bond between two like atoms of a non-metal or metalloid to those atoms.", "Electrons between the atoms, as in an electride, count as an atom's unless the density has a maximum there."], "structure": {"origin_choice": 2, "cell": {"a": 6.149, "c": 15.528}, "sites": [["La", "4h", 0.75, 0.25, 0.2455], ["Pd", "2c", 0.75, 0.25, 0], ["Ga", "4g", 0.25, 0.25, 0.1815], ["Ga", "4g", 0.25, 0.25, 0.3401], ["Ga", "8m", 0.0002, 0.9998, 0.087], ["Ga", "8m", 0.0575, 0.9425, 0.5733]], "relaxed_in": "r²SCAN", "starting_structure": "a measured one from the Crystallography Open Database"}, "values": {"mean_charges_e": {"La": 1.42, "Pd": -0.96, "Ga": -0.16}, "charges_of_unlike_sites_e": {"Ga1": -0.54, "Ga2": -0.43, "Ga3": 0.11, "Ga4": -0.09}, "mean_basin_volumes_Å3": {"La": 22.9, "Pd": 19.7, "Ga": 19.0}}, "ground_state": {"method": "r²SCAN", "program": "our DFT code", "energy_above_hull_meV_per_atom": 7, "magnetic_order": "none"}, "run_times": {"this_property": ["Our DFT code, r²SCAN single point with Bader charges (30 atoms, 144 k-points): 41 s on 16 vCPUs (AMD EPYC)."]}}